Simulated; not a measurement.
{"formula": "Rh2PtSn", "space_group": "P4/mmm", "property": "Mössbauer parameters", "of": {"nucleus": "119Sn"}, "method": {"name": "r²SCAN", "program": "dft", "known_error": "In our tests its isomer shifts missed 27 measured ones by 0.12 mm/s on average, and its splittings were typically a quarter off, and too large for tin(II)."}, "notes": ["The parameters are for atoms at rest. Velocities are for the γ ray of 23.87 keV. The splitting has the sign of eQVzz, for the excited level's tabulated quadrupole moment Q of −132 mb (Stone, IAEA, INDC(NDS)-0833, 2021).", "The isomer shift is against CaSnO₃ or SnO₂, from the density at the nucleus by a straight line that is fitted to the measured shifts of 27 sites. How well it ranks similar crystals hasn't been tested.", "Spin–orbit coupling is left out, which can move the gradients at and beside Pt and Sn. In our tests it moved some heavy elements' by next to nothing, and Bi's in Bi₂Se₃ by over half."], "values": {"sites": {"Sn": {"isomer_shift_mm_per_s": 1.39, "quadrupole_splitting_mm_per_s": 0.22, "Vzz_1e21_V_per_m2": -2.62, "asymmetry": 0, "Vzz_axis": "along c"}}}, "structure": {"cell": {"a": 4.003, "c": 3.86}, "sites": [["Rh", "2e", 0, 0.5, 0.5], ["Pt", "1a", 0, 0, 0], ["Sn", "1c", 0.5, 0.5, 0]], "relaxed_in": "r²SCAN", "starting_structure": "a calculated one from the Alexandria database"}, "ground_state": {"method": "r²SCAN", "program": "dft", "energy_above_hull_meV_per_atom": 6, "magnetic_order": "none"}, "notes_on_the_results": {"notes": ["By Löwdin's projections, Sn's valence shell holds 1.37 s and 2.62 p electrons, of which the p orbital along the axis of Vzz holds 0.87 electrons, and the two across it 0.88 each on average. These counts move charge from anions to cations, so they compare only between sites with like neighbours, and to about 0.03 electron. In our tests an imbalance of under 0.2 electron followed the gradient poorly. In a few test crystals an s electron was worth about +3.6 mm/s of shift, and a p electron −0.4."]}, "run_times": {"this_property": ["r²SCAN single point with electric field gradients (4 atoms, 15,680 k-points): 15 s on 16 vCPUs (AMD EPYC).", "r²SCAN single point with electric field gradients (4 atoms, 6,000 k-points): 24 s on 4 vCPUs (AMD EPYC).", "r²SCAN single point (4 atoms, 3,528 k-points): 20 s on 4 vCPUs (AMD EPYC).", "Together these used 6.9 vCPU-minutes."]}}